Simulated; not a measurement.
{"formula": "Li3Sb", "space_group": "Fm-3m", "property": "spin–orbit splittings at the band edges", "method": {"name": "r²SCAN with spin–orbit coupling", "program": "dft", "known_error": "In our tests on 11 semiconductors with no atom heavier than tellurium, r²SCAN's split-off energies were typically 5% under the measured ones (in Carrier and Wei, arXiv:cond-mat/0403409), while its gaps are usually too narrow, and its spin splittings have had only one test against measurement (Sakano et al., arXiv:1205.3005)."}, "notes": ["The bands, and so the gap, were made self-consistent with spin–orbit coupling, with no atom moved.", "The crystal has an inversion, which with time reversal keeps every level twofold, so no band's spins are split.", "The remaining notes are on the crystal's structure and ground state.", "A real form can lie above another if it is made at high pressure or temperature. DFT can also misrank two forms, as r²SCAN puts rutile above anatase, and hcp Co above bcc.", "With spin–orbit coupling a gap in r²SCAN is usually too narrow, so it needn't be nearer the real one than the gap without."], "caution": "The crystal's structure or ground state is in some doubt; see the notes after the results.", "structure": {"cell": {"a": 6.546}, "sites": [["Li", "4a", 0, 0, 0], ["Li", "8c", 0.25, 0.25, 0.25], ["Sb", "4b", 0.5, 0.5, 0.5]], "relaxed_in": "r²SCAN", "starting_structure": "a measured one from the Crystallography Open Database"}, "values": {"r²SCAN_gap_without_the_coupling_eV": 1.1, "r²SCAN_gap_with_the_coupling_eV": 0.91, "valence_top_at": "Γ", "conduction_bottom_at": "X", "valence_split_off_energy_eV": 0.62, "valence_spin_splitting_meV": 0, "valence_spin_splitting_coefficient_α_eV_Å": 0, "conduction_spin_splitting_meV": 0, "conduction_spin_splitting_coefficient_α_eV_Å": 0}, "measured": ["Measured: band gap 1.25 eV (β)."], "ground_state": {"method": "r²SCAN", "program": "dft", "energy_above_hull_meV_per_atom": 10, "magnetic_order": "none"}, "notes_on_the_results": {"notes": ["Without the coupling, the valence edge at Γ is a threefold level. With it, the edge there is fourfold, counting spins, and a twofold level lies 624 meV lower, which is the split-off energy.", "Without the coupling, the conduction edge isn't a threefold level that lies clear of the other bands, so it gets no split-off energy.", "The remaining notes are on the crystal's structure and ground state.", "The crystal lies 10 meV per atom above another structure of this formula, a measured one (COD 1010289) in space group P6_3/mmc.", "Without spin–orbit coupling, a narrow gap in r²SCAN of a compound of Sb, Te, Hg or Tl can be too wide as well as too narrow."]}, "run_times": {"this_property": ["r²SCAN+SOC single point with band energies (4 atoms, 5×5×5 k-mesh, with a search for the band edges over many further k-points): 5 s on 4 vCPUs (AMD EPYC)."]}}